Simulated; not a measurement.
{"formula": "PbAlO(BO3)", "space_group": "Pnma", "property": "Seebeck coefficient against doping and temperature", "of": {"carriers": "electrons"}, "method": {"name": "Boltzmann equation at a constant relaxation time, on r²SCAN's bands with spin–orbit coupling", "program": "The DFT code and BoltzTraP2 26.3.1", "known_error": "In our only tests with gaps over 1 eV in r²SCAN, on three oxides and TiCoSb, whose gaps reach 2.2 eV, it fell short of all 14 measured coefficients, typically by a third. Our checks add no k-points between the lines that a note describes, so a value can occasionally be off by several times what they show, above all where many bands cross near an edge, as in a supercell."}, "notes": ["Each mass is that of one parabolic band with as many electrons and the same conductivity or Seebeck coefficient.", "The values without an axis are for grains of all orientations side by side.", "While one sign of carrier conducts, the coefficient depends on how the relaxation time changes with energy, and not on its length. The second set of values has scattering in proportion to the density of states, which in doped crystals missed measurements by more, nearly always falling short, and sometimes had the wrong sign.", "The highest power factor is sought among the dopings of 10¹⁷ to 10²¹ per cm³ that give the coefficient the carriers' own sign, and leave the Fermi level within 0.5 eV of the gap.", "Doping only moves the Fermi level in the static crystal's bands, which is crude at 10²¹ per cm³. Phonon drag and polarons are left out, and whether the crystal can be so doped or so heated isn't calculated.", "The remaining notes are on the crystal's structure and ground state.", "The gap in r²SCAN is typically 20 to 30% too narrow, by our tests.", "With spin–orbit coupling a gap in r²SCAN is usually too narrow, so it needn't be nearer the real one than the gap without."], "values": {"net_doping_per_cm3": [1e+18, 1e+19, 1e+20, 1e+21], "seebeck_coefficient_microvolt_per_K": {"300 K": [-638, -440, -245, -73], "600 K": [-708, -510, -312, -123], "900 K": [-746, -548, -350, -156]}, "seebeck_coefficient_with_scattering_by_density_of_states_microvolt_per_K": {"300 K": [-602, -404, -214, -60], "600 K": [-685, -487, -291, -109], "900 K": [-729, -531, -333, -144]}, "seebeck_coefficient_by_axis_microvolt_per_K": {"a": {"300 K": [-646, -448, -252, -77], "600 K": [-712, -514, -316, -121], "900 K": [-743, -545, -346, -148]}, "b": {"300 K": [-637, -439, -244, -78], "600 K": [-712, -514, -316, -129], "900 K": [-750, -552, -354, -159]}, "c": {"300 K": [-634, -436, -241, -56], "600 K": [-696, -498, -300, -107], "900 K": [-740, -542, -344, -156]}}, "conductivity_over_relaxation_time_1e18_per_ohm_m_s": {"300 K": [0.023, 0.23, 2.3, 19], "600 K": [0.02, 0.2, 2.0, 18], "900 K": [0.018, 0.18, 1.8, 16]}, "conductivity_over_relaxation_time_by_axis_1e18_per_ohm_m_s": {"a": {"300 K": [0.014, 0.14, 1.3, 12], "600 K": [0.012, 0.12, 1.2, 11], "900 K": [0.011, 0.11, 1.1, 10]}, "b": {"300 K": [0.039, 0.39, 3.8, 32], "600 K": [0.034, 0.34, 3.4, 31], "900 K": [0.031, 0.31, 3.1, 29]}, "c": {"300 K": [0.017, 0.17, 1.6, 13], "600 K": [0.013, 0.13, 1.3, 11], "900 K": [0.011, 0.11, 1.1, 9.9]}}, "fermi_level_above_the_conduction_band_bottom_eV": {"300 K": [-0.13, -0.07, -0.01, 0.1], "600 K": [-0.32, -0.2, -0.07, 0.09], "900 K": [-0.51, -0.34, -0.15, 0.06]}, "conductivity_mass_in_electron_masses": {"300 K": [1.2, 1.2, 1.2, 1.5], "600 K": [1.4, 1.4, 1.4, 1.6], "900 K": [1.6, 1.6, 1.6, 1.7]}, "seebeck_mass_in_electron_masses": {"300 K": [3.1, 3.1, 3.0, 2.5], "600 K": [2.6, 2.6, 2.6, 2.3], "900 K": [2.4, 2.4, 2.3, 2.2]}, "highest_power_factor_over_relaxation_time_1e10_W_per_m_K2_s": {"300 K": 16, "600 K": 30, "900 K": 40}, "doping_at_that_power_factor_per_cm3": {"300 K": 3e+20, "600 K": 5e+20, "900 K": 8e+20}, "seebeck_coefficient_at_that_power_factor_microvolt_per_K": {"300 K": -165, "600 K": -174, "900 K": -178}, "gap_of_these_bands_eV": 3.24}, "structure": {"cell": {"a": 7.026, "b": 5.747, "c": 8.044}, "sites": [["Pb", "4c", 0.0688, 0.25, 0.362], ["Al", "4a", 0, 0, 0], ["B", "4c", 0.271, 0.25, 0.7571], ["O", "4c", 0.1642, 0.25, 0.9005], ["O", "4c", 0.4022, 0.25, 0.3888], ["O", "8d", 0.1729, 0.5437, 0.1842]], "relaxed_in": "r²SCAN", "starting_structure": "a measured one from the Crystallography Open Database"}, "ground_state": {"method": "r²SCAN", "program": "dft", "energy_above_hull_meV_per_atom": 0, "magnetic_order": "none"}, "notes_on_the_results": {"notes": ["The bands have a gap of 3.24 eV, against a gap of 3.43 eV without spin–orbit coupling.", "Within 0.3 eV of their bottom, the conduction bands have minima at a point near k = (0, 0.21, 0.23) (4 valleys) and at a point near k = (0.5, 0.22, 0.5) (2 valleys, 0.23 eV higher). Here k is in the reciprocal axes of the conventional cell. Valleys with a barrier of under 15 meV between them count as one. Where two bands cross, the interpolation can make the crossing look like a valley.", "The sums count the calculated bands' states within 1.2 eV of the band edges, with BoltzTraP2's limit on the Fermi function's argument (fd._FD_XMAX) set to 60. For the second set, our script finds the mean squared velocity at each energy in bins of 0.005 meV, on up to eight randomly shifted k-meshes.", "BoltzTraP2 interpolated the bands from 543 k-points that symmetry leaves distinct, and misses further points near the edges by about 1 meV. The crystal's lattice planes lie up to 8.0 Å apart, so each k-point near a band edge was put on a line of 12 across the zone, at right angles to those planes. As a check, the sums were repeated with lines of half as many, and with a Fourier series that is smoother from one line to the next, each time with other random shifts. That changes the given tables of Seebeck coefficients and conductivities by 1% or less, with a coefficient's size taken as at least 86 μV/K and at most 500."]}, "run_times": {"this_property": ["r²SCAN+SOC single point with band energies, 3 runs (28 atoms, 36 k-points): from 23 s (bands at 30 k-points) to 96 s (bands at 153 k-points) on 16 vCPUs (AMD EPYC), summing to 2.9 min.", "r²SCAN+SOC single point with band energies, 2 runs (28 atoms, 36 k-points, bands at 133 k-points): 58 s to 2.8 min each on 16 vCPUs (Intel Xeon).", "BoltzTraP2, band interpolation and Boltzmann transport, 3 runs (28 atoms, 10 bands): from 10 s to 20 s (both of those: 543 irreducible k-points) on 4 vCPUs, summing to 49 s.", "BoltzTraP2, band interpolation and search for valleys (28 atoms, 10 bands, 283 irreducible k-points): 3 s on 4 vCPUs (AMD EPYC).", "Together these used 1.8 vCPU-hours."]}}